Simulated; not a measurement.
{"formula": "CrSnF4", "space_group": "I4_1md", "property": "refractive index and optical absorption", "method": {"name": "r²SCAN+U by independent particles, moved to HSE06's gap, without excitons, local fields, phonons or spin–orbit coupling", "program": "dft", "known_error": "We have no test on magnets, and in our tests on 54 other crystals with direct gaps over 1.2 eV, it missed the refractive index measured below the gap by 3% on average."}, "notes": ["The onsets share the error of HSE06's gap. In our tests on 44 magnetic insulators of 3d metals, HSE06 missed the measured gap, mostly an edge of absorption, by 0.7 eV on average, and was usually too wide.", "The remaining notes are on the crystal's structure and ground state.", "In our tests on five chlorides and bromides, the gap in r²SCAN with a U was up to 1.5 eV too narrow. We have tested no fluoride, whose gap may be several eV too narrow.", "r²SCAN+U can choose the wrong magnetic order, or give one to a crystal that really has none."], "caution": "Some of these results are doubtful; see the notes after them.", "values": {"refractive_index_at_long_wavelengths": 1.73, "electronic_permittivity": 3.0, "refractive_index_at_589_nm": 1.78, "refractive_index_at_589_nm_by_polarisation": {"across c": 1.76, "along c": 1.81}, "birefringence_at_long_wavelengths": 0.042, "birefringence_at_589_nm": 0.048, "abbe_number": 20, "onset_of_direct_absorption_at_1_per_μm_eV": 3.52, "onset_above_band_gap_eV": 0.05, "onset_of_direct_absorption_at_10_per_μm_eV": 3.66, "direct_absorption_at_589_nm_per_μm": 0, "efficiency_of_an_ideal_solar_cell_0.5_μm_thick_by_direct_absorption_percent": 1.1}, "structure": {"cell": {"a": 7.194, "c": 7.246}, "sites": [["Cr", "4a", 0, 0, 0], ["Sn", "4a", 0, 0, 0.4953], ["F", "8b", 0, 0.2758, 0.0296], ["F", "8b", 0, 0.3216, 0.4916]], "relaxed_in": "r²SCAN+U (U = 1 eV on Cr)", "starting_structure": "a calculated one from the Alexandria database"}, "ground_state": {"method": "r²SCAN+U", "program": "dft", "energy_above_hull_meV_per_atom": 211, "magnetic_order": "ferromagnetic"}, "notes_on_the_results": {"notes": ["Every transition is moved up by 1.87 eV, which makes the least direct gap 3.52 eV, as in HSE06. The band gap in HSE06 is 3.47 eV, and without phonons nothing is absorbed between the two.", "The transition across r²SCAN+U's least direct gap, at Γ, is weak: its Kane energy 2|p|²/m is 0.14 eV, as a mean over polarisations (0.22 across c and 0.00 along c). That is summed over the 2 transitions within about 0.03 eV of the lowest. The first transition at that point whose mean Kane energy is 1 eV or more lies 2.75 eV higher.", "Some polarisation reaches 1 per μm at 3.52 eV, and at 3.72 eV all of them do, a spread of 0.19 eV. By axis, it is first reached at 3.52 eV across c and 3.72 eV along c.", "Up to 11 eV, the mean ε₂, smoothed by 0.1 eV, has 6 peaks, of which the lowest in energy and the most prominent are 0.77 at 3.7 eV, 1.8 at 4.5 eV, 4.3 at 6.6 eV and 3.2 at 9.5 eV.", "The shift exceeds the gap that it corrects, so the strength of the absorption near the edge is uncertain. Where that absorption is strong, the index is uncertain too, even at long wavelengths. In a magnet one shift for all transitions is crude, and those within an ion's own shell, which colour many such crystals, are missing.", "The remaining notes are on the crystal's structure and ground state.", "Another structure of this formula, one from Alexandria in space group C2/c, lies 129 meV per atom below the crystal."]}, "run_times": {"this_property": ["HSE06 single point with band energies (12 atoms, 32 k-points, bands at 2 k-points, spin-polarised): 24 s on 16 vCPUs (AMD EPYC).", "r²SCAN+U single point with independent-particle optics (12 atoms, 6×6×6 k-mesh, 110 bands, k·p interpolation between the k-points, spin-polarised): 92 s on 4 vCPUs (AMD EPYC).", "r²SCAN+U single point with independent-particle optics (12 atoms, 6×6×6 k-mesh, 1 k-point for the optics, 29 empty bands, spin-polarised): 70 s on 4 vCPUs (AMD EPYC).", "Together these used 17 vCPU-minutes."]}}